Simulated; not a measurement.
{"formula": "PbTaSe2", "space_group": "P-6m2", "property": "sound speeds, the Debye temperature, and rough estimates of the thermal conductivity", "method": {"name": "Christoffel's equation for sound, starting from the crystal as relaxed in MS2", "program": "VASP 6.6.1", "run_in": "MS2", "by_quantity": ["Debye temperature, longitudinal speed of sound, transverse speed of sound: MS2, from the elastic constants"], "in_general": "The elastic constants, from strained cells in the ground state's own method, give the speeds and the Debye temperature. Cahill's model gives the conductivity of a glass, and Slack's formula a rough one for the crystal, with no scattering calculated and the anharmonicity guessed from Poisson's ratio. In our test on 51 measured crystals, with r²SCAN's elastic constants, Slack's was typically off by a factor of 2.6, either way. The ground state's own program gives the stresses. Our own scripts fit the elastic constants to them, and apply the published formulas."}, "values": {"longitudinal_sound_speed_of_a_polycrystal_in_km/s": 3.2, "shear_sound_speed_of_a_polycrystal_in_km/s": 1.55, "Debye_mean_of_the_sound_speeds_in_km/s": 1.53, "highest_sound_speed_in_any_direction_in_km/s": 4.1, "lowest_sound_speed_in_any_direction_in_km/s": 0.73, "acoustic_impedance_of_a_polycrystal_in_MRayl": 30.3, "Debye_temperature_from_the_elastic_constants_in_K": 158, "least_lattice_thermal_conductivity_at_300_K_by_Cahill's_model_in_W/(m_K)": 0.41, "lattice_thermal_conductivity_at_300_K_by_Slack's_formula_in_W/(m_K)": null}, "structure": {"cell": {"a": 3.433, "c": 9.37}, "sites": [["Pb", "1a", 0, 0, 0], ["Ta", "1d", "1/3", "2/3", 0.5], ["Se", "2g", 0, 0, 0.324]], "relaxed_in": "MS2", "starting_structure": "a measured one from the Crystallography Open Database"}, "notes_on_the_results": {"notes": ["Sound, from the elastic constants by VASP's MS2: in a polycrystal 3.20 km/s lengthwise and 1.55 in shear, from a bulk modulus of 66.5 GPa, a shear modulus of 22.8 GPa and a density of 9.48 g/cm³. Its acoustic impedance is 30.3 MRayl.", "The three waves' speeds in km/s are 3.77, 2.23 and 0.73 along a; 4.10, 0.73 and 0.73 along c. Over all directions they range from 0.73 to 4.10.", "Debye temperature: 158 K, from a mean speed of 1.53 km/s, which is over the single crystal's directions and weights the slowest waves most.", "Cahill's model gives 0.41 W/(m K) at 300 K for the conductivity that its lattice would have as a glass, which is roughly the least that it could have.", "In MS2 it is a metal, whose electrons carry and scatter heat, so Slack's estimate is left out."]}, "run_times": {"this_calculation": ["The learned potential PET-OMat, finite-difference Hessian to precondition DFT's relaxation, 4 runs (4 atoms): 8 to 10 s each on 4 vCPUs (AMD EPYC), summing to 37 s.", "VASP, MS2 relaxation in a fixed cell for the elastic constants, 2 runs (4 atoms, 3,528 k-points, 3 steps): 3.1 to 4.2 min each on 16 vCPUs (AMD EPYC).", "VASP, MS2 relaxation in a fixed cell for the elastic constants, 2 runs (4 atoms, 3,528 k-points): 17 min (3 steps) and 18 min (5 steps) on 32 vCPUs (AMD EPYC).", "Together these used 21 vCPU-hours."]}}